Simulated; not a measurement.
{"material": "amorphous Fe₄₃Co₃₄B₁₅Ta₈", "nominal_atomic_percent": {"B": 15.0, "Co": 34.0, "Fe": 43.0, "Ta": 8.0}, "how_its_cells_were_made": "The learned potential PET-OMat-S 1.0 cooled 4 melts of about 100 atoms (starting temperature 2800 to 3300 K) at 77 to 92 K/ps, with its pressure corrected to DFT's, to 45% of their starting temperature, and then to 300 K in a few ps. VASP, in r²SCAN at one k-point, with collinear spin from a ferromagnetic start, then relaxed each glass's atoms and volume at 0 K. So fast a quench leaves more disorder than a real glass has, and the composition may really crystallise or unmix.", "cell": "Number 3 of 4. One cell's values scatter about the glass's.", "atoms_in_the_cell": {"B": 15, "Co": 33, "Fe": 42, "Ta": 8}, "structure": {"method": "A learned potential's quench, relaxed in r²SCAN by VASP.", "cubic_cell_side_angstrom": 10.259, "positions_angstrom": {"B": [[6.41, 3.65, 1.72], [9.84, 10.01, 7.24], [4.47, 5.72, 1.3], [9.54, 4.48, 5.39], [1.03, 2.19, 4.01], [7.78, 2.11, 9.11], [6.61, 0.51, 6.21], [1.46, 7.31, 7.36], [6.67, 6.17, 4.66], [4.21, 1.43, 9.95], [8.23, 9.39, 3.78], [7.76, 7.48, 7.7], [4.01, 8.49, 0.29], [9.07, 3.46, 6.64], [1.06, 1.52, 9.07]], "Co": [[10.11, 7.13, 0.86], [9.45, 0.94, 8.72], [3.0, 7.12, 1.61], [4.99, 4.97, 5.11], [8.43, 5.36, 1.76], [2.94, 1.72, 8.31], [3.57, 7.77, 7.52], [4.86, 7.11, 3.89], [8.13, 3.24, 0.68], [2.46, 5.68, 8.26], [4.27, 6.55, 9.69], [9.96, 3.43, 2.61], [2.39, 0.49, 4.14], [5.44, 7.52, 1.44], [9.76, 7.98, 7.18], [6.08, 5.35, 2.81], [0.65, 4.52, 6.89], [8.8, 10.09, 5.58], [3.8, 9.8, 8.82], [2.7, 10.23, 0.54], [1.28, 8.84, 2.23], [1.46, 3.63, 8.89], [7.75, 3.41, 3.19], [3.8, 8.71, 5.2], [8.4, 5.52, 9.64], [9.34, 2.49, 4.75], [6.37, 1.67, 2.14], [6.19, 5.08, 0.36], [8.78, 1.22, 2.34], [6.03, 2.43, 10.24], [4.63, 5.27, 7.31], [1.26, 1.18, 2.12], [4.38, 3.7, 1.6]], "Fe": [[10.23, 0.25, 3.86], [5.1, 9.62, 6.85], [5.77, 7.2, 6.34], [1.97, 3.48, 2.35], [1.38, 9.83, 8.24], [5.22, 10.17, 0.55], [3.17, 2.72, 4.45], [3.17, 0.61, 6.37], [9.12, 8.49, 9.32], [4.87, 0.74, 4.4], [7.68, 9.53, 7.56], [7.25, 4.06, 5.45], [6.88, 3.73, 8.2], [7.59, 7.41, 0.72], [2.81, 6.18, 5.83], [1.23, 4.26, 4.56], [9.36, 3.49, 8.65], [5.82, 1.04, 8.42], [0.77, 5.87, 2.67], [8.1, 7.63, 5.51], [0.33, 10.05, 0.35], [6.34, 9.13, 4.84], [2.45, 5.1, 0.56], [3.94, 1.48, 2.09], [2.19, 7.39, 3.91], [8.69, 5.62, 4.04], [5.45, 3.14, 3.74], [3.44, 5.24, 3.25], [6.42, 6.03, 8.49], [9.88, 8.0, 3.85], [7.44, 7.45, 3.11], [0.32, 6.43, 5.56], [6.58, 9.62, 2.45], [2.85, 3.64, 6.72], [7.99, 1.8, 6.98], [9.01, 9.05, 1.87], [0.14, 4.64, 0.53], [10.2, 2.21, 0.48], [0.11, 6.08, 8.61], [7.3, 1.29, 4.36], [2.4, 2.4, 0.33], [8.47, 5.56, 7.0]], "Ta": [[1.88, 7.85, 9.71], [5.96, 8.44, 9.08], [0.72, 1.8, 6.56], [5.22, 2.49, 6.36], [4.23, 3.8, 9.2], [7.74, 0.26, 0.19], [1.31, 9.06, 5.75], [3.89, 9.22, 2.67]]}}, "density": {"method": "The volume that VASP's r²SCAN gave after the learned potential's quench.", "known_error": "Against 31 measured amorphous metals it was 3% high on average, and its root-mean-square error in a change was 9%.", "g_per_cm3": 9.07}}